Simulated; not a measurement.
{"formula": "Fe4Ga", "space_group": "I4/m", "property": "optical response and colour of a metal", "method": {"name": "r²SCAN", "program": "dft", "known_error": "In our tests on 21 metals, its reflectance near 633 nm missed the measured one by 4 percentage points in the median, but by 19 to 28 in copper, TiN and AuAl₂, and in an earlier test by 38 in VN."}, "notes": ["The spectrum is that of independent particles, without local fields or spin–orbit coupling. The free electrons' damping isn't calculated, but taken as 0.1 eV. The transitions between bands are smeared by 0.1 eV, and their lifetimes, which would smooth peaks and dips, are left out.", "A reflectance is a flat surface's at normal incidence, and the colour is that of its mirror reflection in daylight. They and ε are means over polarisations. The film is free-standing and has that mean ε, and the sunlight is AM1.5G. The sphere is far smaller than the wavelength, and a value for a range is a mean over photon energy.", "These are the figures of the magnetic order that is given, and can change much with that order. The plasma energy and colour can be far off if the moments are false.", "The lowest plasmon is taken as the first energy at which ε₁ rises through zero with an ε₂ under 2, or under 5 if that zero is sharp. The strongest peak of energy loss can lie far higher. Over 8 eV ε₁ often grazes zero, so the plasmon can be many eV wide, and another zero could have counted. Its energy hasn't been tested against measurement.", "The remaining notes are on the crystal's structure and ground state.", "r²SCAN puts the magnetic metals Cr, Fe and Co too low in energy beside many of their compounds, so one that has been made can seem unstable, most of all where that element is among its competing phases.", "r²SCAN can give a metal moments that are too large, or that the real one lacks, and can choose the wrong order."], "caution": "The crystal's structure or ground state is in some doubt; see the notes after the results.", "structure": {"cell": {"a": 5.58, "c": 3.917}, "sites": [["Fe", "8h", 0.2018, 0.4008, 0], ["Ga", "2a", 0, 0, 0]], "relaxed_in": "r²SCAN", "starting_structure": "a calculated one from the Alexandria database"}, "values": {"unscreened_plasma_energy_of_free_electrons_eV": 6.27, "polarisation_of_plasmon_and_onset": "none, as they are those of the mean ε", "lowest_plasmon_eV": 18.5, "interband_onset_eV": null, "reflectance_percent": {"450 nm": 52, "550 nm": 53, "633 nm": 54, "650 nm": 55}, "permittivity_at_633_nm": {"ε1": -2.7, "ε2": 16}, "interband_ε2": {"0.5 eV": 49, "0.75 eV": 32, "1 eV": 23, "1.25 eV": 18, "1.5 eV": 17, "2 eV": 16, "3 eV": 13, "5 eV": 6.3}, "plasmonic_quality_−ε1/ε2_at_633_nm": 0.17, "colour_CIELAB": {"L*": 78, "a*": 0, "b*": 1, "C*": 1}, "sunlight_absorbed_by_an_opaque_piece_percent": 36, "daylight_through_a_10_nm_film_percent": 26, "width_of_hyperbolic_range_eV": 0.0, "absorption_of_a_small_sphere_in_water_um2_per_um3": {"400 to 700 nm": 17, "700 to 1350 nm": 5.9}, "mean_interband_ε2_from_800_to_2500_nm": 25}, "ground_state": {"method": "r²SCAN", "program": "dft", "energy_above_hull_meV_per_atom": 69, "magnetic_order": "ferromagnetic"}, "notes_on_the_results": {"notes": ["The mean ε₁ first rises through zero at 5.94 eV, but with an ε₂ of 5.2 that is too damped to count as a plasmon. The lowest zero that is sharp, or has little loss, is the plasmon at 18.50 eV.", "The mean ε₂ of the transitions between bands is already over 1 at 0.3 eV, the lowest energy that is looked at, so no onset is given. A clear window, in which it stays under 1 just above the plasmon, is looked for only where the plasmon lies under 5 eV.", "At 633 nm, depending on the polarisation, it reflects 53% across c and 56% along c, a contrast of 3 points.", "The absorption of a small sphere of it in water has no strong, clear peak between 0.5 and 5 eV, but rises to 78 μm² per μm³ by 5 eV. The sphere's plasmon needs ε₁ near −3.5 and a small ε₂.", "From 6.50 eV to 8 eV, the highest that is looked at, ε₁ is negative for one polarisation and positive for another, and that is the widest of several such stretches. But to count as hyperbolic it has to be larger in size than ε₂ in both, and no such range is 0.05 eV wide. Within that stretch it comes nearest at 7.93 eV, where ε is −0.88 + 4.7i across c and 0.91 + 4.8i along c.", "The remaining notes are on the crystal's structure and ground state.", "Learned potentials relaxed some other structures of this formula and put them higher, and DFT didn't calculate them, so one may still be lower."]}, "run_times": {"this_property": ["r²SCAN single point with independent-particle optics (5 atoms, 2,048 k-points, 41 empty bands, spin-polarised): 4.7 min on 16 vCPUs (AMD EPYC)."]}}